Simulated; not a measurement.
{"formula": "La2Rh5P2", "space_group": "P4/mmm", "property": "electric field gradients and quadrupole couplings", "method": {"name": "r²SCAN", "program": "dft", "known_error": "In our tests on 74 crystals, 83 quadrupole couplings of various elements lay typically 10% from the measured ones, and within 25% four times in five, though small ones can be far off."}, "notes": ["The gradients are for atoms at rest. Vzz is the tensor's principal value of largest size. A coupling is the size of eQVzz/h, for the isotope's tabulated quadrupole moment Q (Stone, IAEA, INDC(NDS)-0833, 2021). A site's number counts its element's sites in the structure's order."], "caution": "Some of these results are doubtful; see the notes after them.", "values": {"sites": {"La1": {"Vzz_1e21_V_per_m2": -5.92, "asymmetry": 0.0, "Vzz_axis": "along c", "isotope": "139La", "quadrupole_coupling_size_MHz": 29.5, "highest_NQR_line_MHz": 6.32}, "La2": {"Vzz_1e21_V_per_m2": -15.5, "asymmetry": 0.0, "Vzz_axis": "along c", "isotope": "139La", "quadrupole_coupling_size_MHz": 77.1, "highest_NQR_line_MHz": 16.5}, "Rh1": {"Vzz_1e21_V_per_m2": -7.76, "asymmetry": 0.0}, "Rh2": {"Vzz_1e21_V_per_m2": -5.48, "asymmetry": 0.83}, "P": {"Vzz_1e21_V_per_m2": 5.32, "asymmetry": 0.0}}}, "structure": {"cell": {"a": 4.17, "c": 9.088}, "sites": [["La", "1a", 0, 0, 0], ["La", "1b", 0, 0, 0.5], ["Rh", "1c", 0.5, 0.5, 0], ["Rh", "4i", 0, 0.5, 0.2396], ["P", "2h", 0.5, 0.5, 0.339]], "relaxed_in": "r²SCAN", "starting_structure": "a calculated one from the Alexandria database"}, "ground_state": {"method": "r²SCAN", "program": "dft", "energy_above_hull_meV_per_atom": 46, "magnetic_order": "none"}, "notes_on_the_results": {"notes": ["At Rh1, Rh2 and P, a coarser mesh of k-points may change the gradient by up to a quarter, or by 0.04 × 10²¹ V/m² where it is small.", "Where the asymmetry is near 1, Vzz's sign and axis say little."]}, "run_times": {"this_property": ["r²SCAN single point with electric field gradients (9 atoms, 2,400 k-points): 8 s on 16 vCPUs (AMD EPYC).", "r²SCAN single point with electric field gradients (9 atoms, 1,210 k-points): 53 s on 4 vCPUs (Intel Xeon).", "Together these used 5.7 vCPU-minutes."]}}